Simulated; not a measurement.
{"formula": "K3WF7", "space_group": "Cm", "property": "Bader charges", "method": {"name": "r²SCAN+U (U = 3 eV on W), with Bader's analysis of the density", "program": "our DFT code", "known_error": "In our tests on over 100 crystals, our DFT code's and VASP's mean charges of an element differed by 0.01 e in the median, and by about 0.3 e at most, in perchlorates, where our DFT code's match a calculation with all the electrons."}, "notes": ["A Bader charge is not an oxidation state: in a salt it's usually smaller, and in an alloy it also counts how the atoms share the space.", "Our own script averages the atoms' charges, and gives any maximum of the density on a bond between two like atoms of a non-metal or metalloid to those atoms.", "The values leave out spin–orbit coupling.", "The remaining notes are on the crystal's structure and ground state.", "The gap in r²SCAN+U may be too narrow, but a U on Mo or W can also open a gap in a crystal that is really a metal.", "The magnetic orders were compared without spin–orbit coupling, which is strong on W, and can change which is lowest.", "r²SCAN+U can choose the wrong magnetic order, or give one to a crystal that really has none."], "caution": "The crystal's structure or ground state is in some doubt; see the notes after the results.", "values": {"mean_charges_e": {"K": 0.91, "W": 2.72, "F": -0.78}, "mean_basin_volumes_Å3": {"K": 19.9, "W": 11.0, "F": 15.8}}, "structure": {"cell": {"a": 8.725, "b": 8.435, "c": 6.494, "beta": 128.79}, "sites": [["K", "2a", 0, 0, 0], ["K", "4b", 0.0008, 0.2663, 0.4492], ["W", "2a", 0.4608, 0, 0.9032], ["F", "2a", 0.1906, 0, 0.526], ["F", "2a", 0.3105, 0, 0.0497], ["F", "2a", 0.6285, 0, 0.782], ["F", "4b", 0.1512, 0.3556, 0.2094], ["F", "4b", 0.3935, 0.2264, 0.7639]], "relaxed_in": "r²SCAN+U (U = 3 eV on W)", "starting_structure": "a calculated one from the Alexandria database"}, "ground_state": {"method": "r²SCAN+U", "program": "our DFT code", "energy_above_hull_meV_per_atom": 0, "magnetic_order": "ferromagnetic", "kind_of_order_is_decided_in_this_method": false}, "notes_on_the_results": {"notes": ["The basins leave out 3% of the cell, where the density is under 0.001 electrons per bohr³.", "The remaining notes are on the crystal's structure and ground state.", "The lowest calculated mixture of competing phases rests on the fitted energy of W, with which that metal's compounds are usually off by 0.1 eV for each of its atoms, and seldom by over 0.3. Alloys and other metal-rich compounds of W are left out in r²SCAN+U, and one of them might lower the mixture.", "The magnetic order is undecided, since the lowest states are too close to rank with confidence.", "The gap depends on the order: in r²SCAN+U and on the same k-points, another state, with opposed spins and no net moment, has a gap that is 0.10 eV wider."]}, "run_times": {"this_property": ["Our DFT code, r²SCAN+U single point with Bader charges (11 atoms, 6×6×6 k-mesh, spin-polarised): 55 s on 16 vCPUs (Intel Xeon)."]}}